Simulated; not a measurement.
{"formula": "PtSe2O5", "space_group": "C2/c", "property": "lattice thermal conductivity", "of": {"temperature_K": 600}, "method": {"name": "the phonons' Boltzmann equation with three-phonon, four-phonon and isotope scattering, and wave-like tunnelling between branches, on forces from r²SCAN+rVV10", "program": "The DFT code, phono3py 4.13 and FourPhonon 1.3, with our own scripts for the force constants", "known_error": "In our test of r²SCAN+rVV10 near 300 K on 14 crystals of layers or chains, and none of molecules, it was typically a factor of 1.4 from the measured value, and mostly too high."}, "notes": ["The crystal is taken as perfectly ordered, and any mixing of its elements on one kind of site, as in a solid solution, would usually lower the conductivity, and greatly if their masses differ widely.", "The conductivity is a mean over directions, for the perfect lattice as it is at 0 K, whether or not that survives to this temperature.", "The force constants were fitted to the forces in 86 randomly displaced supercells, with Born charges found by perturbation theory with r²SCAN.", "Across weak bonds the value is the least sure: in three layered crystals, other random supercells moved it by 11 to 24%, and the ratio of the best direction to the worst by up to 37%.", "The strongest bonds set the cubic forces' share, which says little of a loosely held atom.", "The carriers' medians are weighted by the heat that each mode carries, and that of the free path needn't be the product of the other two. These medians follow whichever modes still carry the heat, so more scattering can raise them.", "The carriers' speed along a direction is only its part that way, and the figures that name no direction are of the mean.", "Branches are counted from the lowest at each wavevector.", "The phonons' mesh has 378 wavevectors, and a listed mode's share of the heat is that of all its equivalent wavevectors together. The modes nearest Γ also stand for the longer waves that the mesh misses, so their shares, and those of the lowest frequencies, depend on the mesh. The four-phonon rates are sampled at random, so the lifetime and share of a mode that is scattered mostly that way can be far off.", "Tunnelling between branches is in the conductivity, and is left out of the shares of the heat and of the medians.", "Wavevectors q are in the reciprocal axes of the conventional cell.", "The values leave out spin–orbit coupling.", "The remaining notes are on the crystal's structure and ground state.", "In our tests on compounds of Rh, Ir, Pd, Pt or Au with oxygen or a halogen, the gap in r²SCAN+rVV10 was typically 30 to 50% narrower than HSE06's, which may itself be too wide."], "values": {"conductivity_W_per_m_K": 1.8, "conductivity_by_axis_W_per_m_K": {"a": 1.2, "b": 1.7, "c": 2.5}, "principal_conductivities_W_per_m_K": [1.1, 1.7, 2.5], "isotopically_pure_conductivity_W_per_m_K": 1.8, "conductivity_in_100_nm_grains_W_per_m_K": 1.6, "conductivity_by_axis_within_one_100_nm_grain_W_per_m_K": {"a": 1.0, "b": 1.5, "c": 2.3}, "frequency_below_which_heat_is_carried_in_100_nm_grains_cm-1": {"50%": 44, "90%": 216}, "percent_of_heat_by_the_lowest_three_branches_in_100_nm_grains": 65, "lattice_thermal_diffusivity_mm2_per_s": 0.68, "isochoric_heat_capacity_MJ_per_m3_K": 2.64, "heat_carriers": {"median_free_path_nm": 11, "median_speed_km_per_s": 1.8, "median_lifetime_ps": 6.2, "percent_of_heat_capacity_that_carries_half_the_heat": 1.5}, "heat_carriers_along_the_best_direction": {"median_speed_km_per_s": 1.5, "median_lifetime_ps": 4.3, "percent_of_heat_capacity_that_carries_half_the_heat": 2.1}, "heat_carriers_along_the_worst_direction": {"median_speed_km_per_s": 1.3, "median_lifetime_ps": 11, "percent_of_heat_capacity_that_carries_half_the_heat": 0.26}, "frequency_below_which_heat_is_carried_cm-1": {"50%": 38, "90%": 179}, "percent_of_heat_by_frequency_cm-1": {"0 to 50": 63, "50 to 100": 16, "100 to 150": 8, "150 to 200": 3, "200 to 250": 1, "250 to 300": 2, "300 to 350": 1, "over 350": 5}, "percent_of_heat_by_branch": {"1": 25, "2": 25, "3": 20, "4": 3, "5": 2, "6": 2, "7 to 48": 23}, "modes_that_carry_the_most_heat": [{"branch": 3, "at": "q = (1/3, 0, 0)", "equivalent_wavevectors": 2, "frequency_cm-1": 29, "speed_km_per_s": 2.8, "lifetime_ps": 20, "percent_of_heat": 2.0}, {"branch": 1, "at": "q = (1/3, 1/9, 0)", "equivalent_wavevectors": 4, "frequency_cm-1": 17, "speed_km_per_s": 2.0, "lifetime_ps": 23, "percent_of_heat": 1.9}, {"branch": 2, "at": "q = (0, 1/9, 0)", "equivalent_wavevectors": 2, "frequency_cm-1": 14, "speed_km_per_s": 2.1, "lifetime_ps": 44, "percent_of_heat": 1.8}, {"branch": 3, "at": "q = (0, 1/9, 1/7)", "equivalent_wavevectors": 4, "frequency_cm-1": 31, "speed_km_per_s": 3.1, "lifetime_ps": 9.2, "percent_of_heat": 1.6}, {"branch": 2, "at": "q = (0, 1/9, 1/7)", "equivalent_wavevectors": 4, "frequency_cm-1": 16, "speed_km_per_s": 1.9, "lifetime_ps": 25, "percent_of_heat": 1.6}, {"branch": 3, "at": "q = (0, 0, 1/7)", "equivalent_wavevectors": 2, "frequency_cm-1": 20, "speed_km_per_s": 2.7, "lifetime_ps": 19, "percent_of_heat": 1.5}, {"branch": 2, "at": "q = (1/3, 1/9, 0)", "equivalent_wavevectors": 4, "frequency_cm-1": 22, "speed_km_per_s": 1.9, "lifetime_ps": 19, "percent_of_heat": 1.4}, {"branch": 3, "at": "q = (1/3, 1/9, −1/7)", "equivalent_wavevectors": 4, "frequency_cm-1": 35, "speed_km_per_s": 2.7, "lifetime_ps": 9.6, "percent_of_heat": 1.4}], "heat_capacity_weighted_anharmonic_linewidth_percent_of_frequency": 3.9, "cubic_forces_at_classical_thermal_displacements_percent_of_harmonic": 21, "four_phonon_percent_of_heat_carrying_phonons_scattering": 19, "tunnelling_percent_of_conductivity": 14}, "structure": {"cell": {"a": 12.018, "b": 5.822, "c": 6.81, "beta": 104.12}, "sites": [["Pt", "4a", 0, 0, 0], ["Se", "8f", 0.1394, 0.3964, 0.308], ["O", "4e", 0, 0.5265, 0.25], ["O", "8f", 0.1289, 0.2248, 0.1043], ["O", "8f", 0.1285, 0.2261, 0.5057]], "relaxed_in": "r²SCAN+rVV10", "starting_structure": "a guess, made by putting other elements into another crystal's structure, and relaxing or resizing it with learned potentials"}, "ground_state": {"method": "r²SCAN+rVV10", "program": "dft", "energy_above_hull_meV_per_atom": 68, "magnetic_order": "none"}, "notes_on_the_results": {"notes": ["The direction of the lowest principal value lies 1° from the normal to b and c.", "The conductivity would be 23% higher without four-phonon scattering, and unchanged in the relaxation-time approximation.", "Our own correction for the longest sound waves, which phono3py's mesh samples poorly, gives 10% of the conductivity.", "The grains' walls are taken to scatter every phonon. The conductivity in grains includes 0.26 W/(m K) of tunnelling, which was calculated again with the walls' scattering added to the modes' widths. The values by axis within one grain include tunnelling.", "Tunnelling isn't calculated again for the mean values without four-phonon scattering and with one isotope of each element, but is held at 0.25 W/(m K).", "By the fitted force constants, the lowest optical mode at Γ is 69 cm⁻¹, with 72% of its kinetic energy on Pt, 15% on O and 13% on Se; and the lowest mode of the waves that double the cell, at the zone-boundary point q = (1, 0, 0), is 19 cm⁻¹, moving the atoms mostly along c, with 48% of its kinetic energy on Pt, 33% on Se and 18% on O. Under 40 cm⁻¹ the fit can be off by tens of cm⁻¹, and can hide a weak instability. A mode can be low because its atoms are heavy, so these shares needn't show which atom is held most loosely.", "A separate calculation of its harmonic spectrum, by frozen waves, found no imaginary mode at its own wavevectors."]}, "run_times": {"this_property": ["Drawing of randomly displaced supercells: 2 s on 4 vCPUs (Intel Xeon).", "r²SCAN+rVV10 single point, 90 runs: from 5 s (48 atoms, 2×2×2 k-mesh) to 62 s (48 atoms, 36 k-points) on 16 vCPUs, summing to 22 min.", "r²SCAN DFPT permittivity and Born charges with their ground state (16 atoms, 96 k-points, further k-points of its own for the field's response): 56 s on 16 vCPUs (AMD EPYC).", "phono3py and FourPhonon, phonon Boltzmann transport with three-phonon scattering and randomly sampled four-phonon processes, after a fit of force constants to given forces (16 atoms, 378 three-phonon q-points): 4.2 min on 16 vCPUs (Intel Xeon).", "Together these used 7.1 vCPU-hours."]}}